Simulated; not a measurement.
{"formula": "Ca2Ag3Sn4", "space_group": "Fmmm", "property": "orbital make-up of the electronic states", "method": {"name": "r²SCAN, with Löwdin's projections of the states", "program": "our DFT code", "known_error": "In our tests on 61 crystals, our DFT code and VASP agreed within 0.05 eV on a centre and 1 point on a share nine times in ten, but another choice of orbitals often changes a share by 10 to 60% of itself, and typically moves a centre by 0.1 eV, or by 0.3 for an early metal's d and 0.7 for a metal's p."}, "notes": ["Our DFT code projects the states on free atoms' orbitals, made orthogonal by Löwdin's method, and our own script averages over energy, so counts and shares are approximate.", "A shell's centre is the mean energy of the middle 80% of its filled states, over all its element's atoms, and its marks are the means around their 10% and 90% points. Its count includes its share of the bonds, so a formally empty shell has one too.", "Energies are from the Fermi level, and states are counted down to −12 eV, or −17 for Sn 5s and Sn 5p. A shell may have gaps between its marks, so its centre is a mean and needn't be a level. Weight in a distant band can pull a mark far out, and the centre too.", "Densities of states are of both spins, and are converged to about 5%, except beside narrow peaks and in dips. Those at the Fermi level are averaged over about 0.1 eV, so beside a steep edge they take in its tail.", "The rest of the states lies in shells that aren't named, such as most elements' outer s, or in no orbital, as between the atoms. Most metals' empty p shells aren't projected on, so their neighbours' counts and shares take in part of that weight.", "The empty d shell of Ca is projected on for the shares, and not for the counts.", "The d shell of Ca is wide enough to take in part of the neighbours' states, so its weight at the Fermi level can be too high.", "These states are calculated without spin–orbit coupling, which would split Sn 5p.", "The remaining notes are on the crystal's structure and ground state.", "r²SCAN puts grey tin, the reference for Sn, about 0.1 eV per atom too far below white tin, the metal (against the real difference in Mehl et al., arXiv:2010.07168). So a metal's formation energy can be about 0.1 eV too high for each Sn atom, as our fit to measured intermetallics also finds, with a wide scatter. That changes its energy above the hull only where elemental Sn is a competing phase."], "structure": {"cell": {"a": 5.841, "b": 10.625, "c": 14.074}, "sites": [["Ca", "8i", 0, 0, 0.3617], ["Ag", "4a", 0, 0, 0], ["Ag", "8e", 0.25, 0.25, 0], ["Sn", "16m", 0, 0.1633, 0.1627]], "relaxed_in": "r²SCAN", "starting_structure": "a calculated one from the Alexandria database"}, "values": {"filled_shells": {"Ag 4d": {"electrons_per_atom": 9.8, "centre_eV": -5.32, "lower_mark_eV": -6.2, "upper_mark_eV": -4.4}, "Sn 5s": {"electrons_per_atom": 1.7, "centre_eV": -7.14, "lower_mark_eV": -9.7, "upper_mark_eV": -2.0}, "Sn 5p": {"electrons_per_atom": 3.0, "centre_eV": -2.87, "lower_mark_eV": -6.8, "upper_mark_eV": -0.6}}, "states_at_the_fermi_level_per_eV_per_atom": 0.39, "mean_states_per_eV_per_atom_in_ranges_from_the_fermi_level": {"−1.5 to 0 eV": 0.4, "−0.3 to 0 eV": 0.4, "0 to 0.3 eV": 0.44, "0 to 1.5 eV": 0.49}, "shares_at_the_fermi_level_percent": {"Sn 5p": 47, "Ca 3d": 25, "Sn 5s": 7, "Ag 4d": 4, "the rest": 18}, "states_at_the_fermi_level_per_eV_per_atom_of_its_element": {"Ca 3d": 0.43, "Ag 4d": 0.046, "Sn 5s": 0.058, "Sn 5p": 0.41}}, "ground_state": {"method": "r²SCAN", "program": "our DFT code", "energy_above_hull_meV_per_atom": 130, "magnetic_order": "none"}, "notes_on_the_results": {"notes": ["Within 1.5 eV of the Fermi level the density of states, per eV and atom and averaged over about 0.1 eV, is highest (0.56) at +1.10 eV. Within 1.5 eV of the Fermi level it is lowest (0.33) at −1.30 eV."]}, "run_times": {"this_property": ["Our DFT code, r²SCAN single point with density of states, 2 runs (9 atoms, 8×8×8 k-mesh, 14×14×14 k-mesh for the density of states): 31 to 44 s each on 16 vCPUs (AMD EPYC).", "Of these, the runs added for the analysis of the shells (methods run: r²SCAN) used 8.3 vCPU-minutes.", "Of these, the runs added for the analysis of the Fermi level (methods run: r²SCAN) used 12 vCPU-minutes.", "A calculation may also rest on runs that weren't added for it."]}}